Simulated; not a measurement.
{"property": "capture of carriers at a defect's level", "host": "4H-SiC", "formula": "SiC", "space_group": "P6_3mc", "defect": "B on a site of C next to vanadium (V, which isn't a vacancy) on a site of Si", "symbol": "B_C–V_Si", "level": "(0/-1)", "lies_on": "the quasi-cubic site of C and the quasi-cubic site of Si", "series": ["Capture at the levels of B_C–V_Si in 4H-SiC", "Capture at the (0/-1) level of B_C in 4H-SiC, alone and with a neighbouring defect", "Capture at the (0/-1) level of V_Si in 4H-SiC, alone and with a neighbouring defect"], "method": "Every value is calculated by DFT, and not measured, in our plane-wave PAW DFT code. Each is under its method's name: the screened hybrid HSE06; DD-r²SCAN, which is r²SCAN with a share of 1/ε∞ = 0.151 of unscreened exact exchange; the middle-range hybrid HISS; or plain r²SCAN, whose gap is too narrow. The cell has 160 sites, on r²SCAN's lattice, with a shifted 2×2×2 k-mesh and smooth cutoffs centred on 390 eV (HSE06, DD-r²SCAN, HISS and r²SCAN). Each charge's start came from a search of many sites, shapes and spins in r²SCAN and HSE06, on an earlier build. HSE06 relaxed those starts. To find two states that a downhill path joins, one charge's structure is then given the other charge and relaxed. Each method relaxed both states at those spins, and followed each along the line through the minima, with closed shells kept unpolarised. Lower electronic states were searched for at both minima's structures, and not at the other points. The points take a looser SCF tolerance than the default, which moved a test's energy by under 0.2 meV. Where the carrier leaves its orbital on the defect, the difference of the two curves is extended as a straight line. Levels have Kumagai and Oba's correction (Phys. Rev. B 89, 195205), and count from that method's own band edges. The ions beyond the cell are added, as a second vibration that a point charge displaces, to the relaxation energies, Huang–Rhys factors, light, barriers and cross-sections. Cross-sections follow Alkauskas, Yan and Van de Walle (Phys. Rev. B 90, 075202), on each method's anharmonic curves. All take HSE06's electron–phonon coupling with the bands within 26 meV of the edge, uncorrected for the cell's charge, and a point charge's Sommerfeld factor at HSE06's harmonic mean mass. That analysis is by our own code. There is no spin–orbit coupling, dispersion term, vibrational entropy or narrowing of the gap by vibrations.", "lab_check": {"result": "This kind missed most of the marks that were set before it was compared with measurements. Only its levels passed. The figures are HSE06's, mostly for Si, Ge and GaN, and no gate oxide or silicon nitride was checked.", "levels": "Passed in HSE06 and DD-r²SCAN, and missed in the other two. 55 of 57 were found, and missed by 0.13 eV on average (10% of the gap), and by up to 0.67. DD-r²SCAN's missed by 0.13, HISS's by 0.18 and r²SCAN's by 0.28. Differences within a host missed by 0.14 eV, which is 90% of their mean size, though those over 0.2 eV had the right sign in 93% of pairs. The only three in oxides (Ga₂O₃ and ZnO) were all about 0.4 eV too shallow (34 to 71% of their depth). HSE06's gaps of GaN and AlN are 8% too narrow, and the other hybrids' 5 to 16% too wide. Oxides' gaps may be further off.", "relaxation_energies": "Missed. 20 were too large by 0.17 eV on average (53% of the measured mean), as an offset and not a factor, and the other hybrids' were larger still. In GaN about 0.07 eV of that comes from how the measured ones are defined. Changes within a host were good to 28%, and those over 0.1 eV had the right sign in 96% of pairs. Ten phonon energies were 37% too low, largely as they leave out the ions beyond the cell.", "light": "Missed. All 16 energies were too low, by 0.45 eV on average (17%; DD-r²SCAN's missed by 12% and HISS's by 11%) and by up to 1.3 in ZnO, though changes over 0.2 eV within a host all had the right sign. Ten widths in GaN were within 11% on average, but their order was unreliable.", "cross_sections": "Missed badly. 30 of 44 got a value. The 16 that release under three times their relaxation energy were off by a median factor of 10, and by up to 10⁵. The other 14 were off by a median factor of about 6,000, and by up to 10¹⁰ or more, nearly all too low, as were all 7 at attractive centres.", "barriers": "Missed. The cross-sections' own had a value for only 11, which missed by 0.02 eV on average, or as much as their size. Of the 16 classical barriers on the curves, 8 were under 0.1 eV, and the rest were 0.12 to 2.3 eV. So a high barrier or a small cross-section here doesn't show that the real capture is slow."}, "known_error": "A random sample, of 69 levels of 25 defects, was repeated in HSE06 in a cell about twice as large, at one k-point. In gaps over 2 eV the levels moved by 0.3% of the gap on average, the relaxation energies by 1.5% of their mean and the barriers by 5% of theirs. In narrower gaps those were 1.3%, 7% and 27%, the last mostly in a few cases. Cross-sections typically moved under twofold, but at worst by over 10⁵ (in Ge). By the later, fuller set of those repeats, about one in nine distances between the minima, and one in seven Huang–Rhys factors, moved by 10% or more. Searching 26 crossings in all coordinates changed their barriers by about 20% of their mean, and lowered 5 by over 0.1 eV. In a small cell, VASP's HSE06 repeated 172 sums of the two relaxation energies to 0.3% of their mean in the wider gaps, and to 0.5% in the narrower. In one more it ended in another electronic state, and was 55% higher. A barrier that rests on an extended curve is rough. Searching 61 defects again, with three times the random moves, found a lower state at 7 of their 183 stable charges (4%).", "definitions": "Q is the mass-weighted distance along the straight line from the higher charge's minimum (x = 0) to the lower's (x = 1). A charge's relaxation energy is its energy at the other's structure above its own minimum. Its phonon energy is from the cell's curvature along Q about that minimum, and its Huang–Rhys factor counts the phonons in its relaxation. A barrier on the curves is the least classical energy at which the two states meet, with the carrier at its band's edge. Tunnelling or a crossing off the line can make a real activation energy far lower, and a repulsive centre's field adds to it. Marcus's is (released − λ)²/4λ, for the mean relaxation energy λ, where the two are within twofold. A capture is inverted if it releases more than the final charge's relaxation energy. Light's energies are vertical ones, between the level and that band's edge. They're given where they lie in the gap and both charges keep the carrier on the defect, and don't show that it glows. A width is at half height, for a Gaussian. It takes one vibration along the line for all those in the cell, and so is narrower than they would give wherever soft and stiff ones both take part. A cross-section is for direct capture by many phonons alone, into one final structure, and is the coefficient over √(3kT/m), with the density-of-states mass. It leaves out capture through excited or hydrogen-like states, other vibrations, Auger capture and light, so a real one can be far larger. The carrier is taken to be in its band, though many oxides trap holes by themselves. A host's atom between the sites, with an empty site beside it, has sometimes just swung aside by about 1 Å, with its bonds whole. A small v is a vacancy.", "band_gap_eV": {"HSE06": 3.14, "DD-r²SCAN": 3.5, "HISS": 3.68, "r²SCAN": 2.61}, "level_above_valence_band_eV": {"HSE06": 2.04, "DD-r²SCAN": 2.18, "HISS": 2.07, "r²SCAN": 1.9}, "distance_between_the_minima_u½Å": {"HSE06": 0.58, "DD-r²SCAN": 0.57, "HISS": 0.6, "r²SCAN": 0.54}, "longest_move_of_an_atom_Å": {"HSE06": 0.06, "DD-r²SCAN": 0.06, "HISS": 0.06, "r²SCAN": 0.05}, "part_of_each_relaxation_energy_from_ions_beyond_the_cell_eV": 0.09, "states": [{"charge": 0, "net_spin_μB": 0, "structure_in_HSE06": "One B lies on a 4-fold site of C, with 1 V at 1.93 Å and 3 Si at 1.95 to 1.96 Å. One V lies on a 4-fold site of Si, with 1 B at 1.93 Å and 3 C at 1.93 Å. Those two atoms are 1.93 Å apart.", "relaxation_energy_eV": {"HSE06": 0.32, "DD-r²SCAN": 0.33, "HISS": 0.36, "r²SCAN": 0.29}, "phonon_energy_meV": {"HSE06": 78, "DD-r²SCAN": 79, "HISS": 79, "r²SCAN": 76}, "Huang_Rhys_factor": {"HSE06": 3.8, "DD-r²SCAN": 3.8, "HISS": 4.1, "r²SCAN": 3.4}}, {"charge": -1, "net_spin_μB": 1, "structure_in_HSE06": "One B lies on a 4-fold site of C, with 3 Si at 1.92 to 1.93 Å and 1 V at 1.99 Å. One V lies on a 4-fold site of Si, with 3 C at 1.97 to 1.98 Å and 1 B at 1.99 Å. Those two atoms are 1.99 Å apart.", "relaxation_energy_eV": {"HSE06": 0.32, "DD-r²SCAN": 0.33, "HISS": 0.36, "r²SCAN": 0.29}, "phonon_energy_meV": {"HSE06": 77, "DD-r²SCAN": 78, "HISS": 78, "r²SCAN": 75}, "Huang_Rhys_factor": {"HSE06": 3.8, "DD-r²SCAN": 3.8, "HISS": 4.2, "r²SCAN": 3.4}}], "electron_capture": {"reaction": "B_C–V_Si(0) + e⁻ → B_C–V_Si(-1)", "centre": "neutral", "energy_released_eV": {"HSE06": 1.1, "DD-r²SCAN": 1.32, "HISS": 1.61, "r²SCAN": 0.71}, "barrier_rests_on_an_extended_curve_in": "HSE06 and HISS", "Marcus's_barrier_eV": {"HSE06": 0.46, "DD-r²SCAN": 0.76, "HISS": 1.09, "r²SCAN": 0.15}, "emitted_light_eV": {"HSE06": 0.77, "DD-r²SCAN": 1.0, "HISS": 1.25, "r²SCAN": 0.42}, "its_width_at_0_K_eV": {"HSE06": 0.4, "DD-r²SCAN": 0.4, "HISS": 0.42}, "absorbed_light_that_frees_the_carrier_eV": {"HSE06": 1.42, "DD-r²SCAN": 1.65, "HISS": 1.97, "r²SCAN": 1.0}, "doubts_on_the_cross_section": "In HSE06 the capture releases over three times its relaxation energy, where one vibration gives far too little, and other routes usually take over. With the coupling at B_C–V_Si(0) instead, HSE06 gives 2.2e-19 cm².", "direct_multiphonon_cross_section_at_300_K_cm²": {"HSE06": 2.3e-18, "DD-r²SCAN": 1.3e-19, "HISS": 6.5e-21, "r²SCAN": 6.6e-17}, "its_range_among_the_hybrids_in_decades": 2.5, "in_HSE06": {"coupling_eV_per_u½Å": 0.027, "coupling_taken_at": "B_C–V_Si(-1)", "Sommerfeld_factor_at_300_K": 1.0, "coefficient_at_300_K_cm³_per_s": 4.6e-11, "cross_section_cm²": {"150 K": 2.7e-18, "450 K": 2.9e-18}, "its_activation_energy_near_300_K_eV": 0.0}}, "hole_capture": {"reaction": "B_C–V_Si(-1) + h⁺ → B_C–V_Si(0)", "centre": "attractive", "energy_released_eV": {"HSE06": 2.04, "DD-r²SCAN": 2.18, "HISS": 2.07, "r²SCAN": 1.9}, "barrier_on_the_curves_eV": {"DD-r²SCAN": "over 2.5"}, "Marcus's_barrier_eV": {"HSE06": 2.27, "DD-r²SCAN": "over 2.5", "HISS": 2.04, "r²SCAN": 2.24}, "emitted_light_eV": {"HSE06": 1.72, "DD-r²SCAN": 1.85, "HISS": 1.71, "r²SCAN": 1.61}, "its_width_at_0_K_eV": {"HSE06": 0.4, "DD-r²SCAN": 0.4, "HISS": 0.42, "r²SCAN": 0.38}, "absorbed_light_that_frees_the_carrier_eV": {"HSE06": 2.37, "DD-r²SCAN": 2.51, "HISS": 2.43, "r²SCAN": 2.18}, "doubts_on_the_cross_section": "In HSE06 the capture releases over three times its relaxation energy, where one vibration gives far too little, and other routes usually take over. With the coupling at B_C–V_Si(-1) instead, HSE06 gives 2.3e-23 cm². An attractive centre often captures much faster through its hydrogen-like states.", "direct_multiphonon_cross_section_at_300_K_cm²": {"HSE06": "under 1e-24", "DD-r²SCAN": "under 1e-24", "HISS": 1.3e-24, "r²SCAN": 1.5e-24}, "in_HSE06": {"coupling_eV_per_u½Å": 0.0052, "coupling_taken_at": "B_C–V_Si(0)", "Sommerfeld_factor_at_300_K": 13.0}}, "agreement_between_methods": {"the_level_lies": {"in the gap's upper half": "HSE06, DD-r²SCAN, HISS and r²SCAN"}, "the_lower_barrier_on_the_curves_is": {"the electron's": "HSE06, DD-r²SCAN, HISS and r²SCAN"}, "the_electron's_capture_is": {"inverted": "HSE06, DD-r²SCAN, HISS and r²SCAN"}, "the_hole's_capture_is": {"inverted": "HSE06, DD-r²SCAN, HISS and r²SCAN"}, "range_of_λ_among_the_hybrids_as_percent_of_its_mean": 10}, "atoms_in_HSE06": {"orbital_that_takes_the_carrier": "By Löwdin's projections at x = 0.5 and one k-point, which can make like atoms differ, it has 81% on V1 (mostly d), and 1% on the half of the atoms that is furthest from the defect.", "bonds_and_near_distances_that_change_most_Å_from_0_to_-1": ["B1–V1 1.932 → 1.993", "C3–V1 1.931 → 1.978", "C2–V1 1.930 → 1.976", "C1–V1 1.930 → 1.973", "Si4–C2 1.893 → 1.857", "Si2–B1 1.954 → 1.919"], "columns": "atom | place at x = 0, in Å from the defect's middle | move to x = 1, in Å | moments at x = 0 and 1, in μB | Bader charges likewise", "nearest_atoms": ["B1 | 0.00 0.00 0.97 | 0.00 -0.02 0.04 | 0.00 -0.01 | -2.15 -2.37", "V1 | 0.00 0.00 -0.97 | 0.00 0.00 -0.02 | 0.00 0.94 | 1.50 1.48", "C1 | 0.00 -1.85 -1.50 | 0.00 -0.05 0.00 | 0.00 0.00 | -2.52 -2.62", "C2 | -1.61 0.93 -1.50 | -0.03 0.03 -0.03 | 0.00 0.00 | -2.52 -2.63", "C3 | 1.61 0.93 -1.50 | 0.04 0.04 -0.03 | 0.00 0.00 | -2.52 -2.63", "Si1 | 0.00 1.83 1.64 | 0.00 -0.03 -0.01 | 0.00 -0.01 | 2.70 2.68", "Si2 | 1.59 -0.92 1.64 | -0.01 0.01 0.01 | 0.00 0.00 | 2.70 2.69", "Si3 | -1.59 -0.92 1.64 | 0.01 0.01 0.01 | 0.00 0.00 | 2.70 2.69", "Si4 | -1.55 0.90 -3.39 | -0.01 0.01 0.01 | 0.00 0.01 | 2.85 2.86"]}, "curves_in_HSE06": {"columns": "x | Q in u½Å | the cell's energy in eV above its own minimum, of B_C–V_Si(0) | of B_C–V_Si(-1). Brackets mark a point that the curve leaves out, as one charge's electrons are changing their state there or before it, and a dash one that wasn't obtained.", "points": ["-3.17 | -1.83 | 2.609 | –", "-2.35 | -1.36 | 1.408 | –", "-1.56 | -0.90 | 0.607 | (1.511)", "-0.76 | -0.44 | 0.144 | 0.740", "0.00 | 0.00 | 0.000 | 0.236", "0.25 | 0.14 | 0.015 | 0.132", "0.50 | 0.29 | 0.060 | 0.059", "0.75 | 0.43 | 0.133 | 0.015", "1.00 | 0.58 | 0.236 | 0.000", "1.77 | 1.02 | 0.729 | 0.138", "2.61 | 1.51 | 1.557 | 0.596", "3.48 | 2.01 | 2.717 | 1.395", "4.41 | 2.54 | 4.269 | 2.594"]}, "host_crystal": {"primitive_cell_Å": ["3.0779 0.0000 0.0000", "-1.5390 2.6655 0.0000", "0.0000 0.0000 10.0772"], "supercell_matrix": [[0, 4, 0], [2, -1, -1], [-5, -2, 0]], "nearest_image_Å": 12.3, "means_over_directions_in_r²SCAN": {"optical_permittivity": 6.64, "static_permittivity": 10.0, "mean_longitudinal_optical_phonon_meV": 121}, "masses_of_one_band_and_valley_in_HSE06": {"electron": {"density_of_states": 0.35, "harmonic_mean": 0.34}, "hole": {"density_of_states": 1.6, "harmonic_mean": 0.68}}}, "run_times": ["HSE06 relaxation and search for lower electronic states in our DFT code, 3 runs (160 atoms): 22 to 34 s each on one H100.", "HSE06 in our DFT code: both charges' relaxations, the points of both curves, and the searches for lower electronic states (160 atoms): 206 s on one H100.", "HSE06 relaxation of the perfect supercell, and band edges in the primitive cell, in our DFT code (160 atoms): 12 s on one H200.", "HSE06 electron–phonon couplings with the band edges in our DFT code (160 atoms): 130 s on one H100.", "DD-r²SCAN in our DFT code: both charges' relaxations, the points of both curves, and the searches for lower electronic states (160 atoms): 247 s on one H100.", "DD-r²SCAN relaxation of the perfect supercell, and band edges in the primitive cell, in our DFT code (160 atoms): 15 s on one H100.", "HISS in our DFT code: both charges' relaxations, the points of both curves, and the searches for lower electronic states (160 atoms): 247 s on one H100.", "HISS relaxation of the perfect supercell, and band edges in the primitive cell, in our DFT code (160 atoms): 33 s on one H200.", "r²SCAN in our DFT code: both charges' relaxations, the points of both curves, and the searches for lower electronic states (160 atoms): 2,037 s on 32 vCPUs (Intel Xeon Platinum 8259CL).", "r²SCAN relaxation of the perfect supercell, and band edges in the primitive cell, in our DFT code (160 atoms): 17 s on 32 vCPUs (AMD EPYC)."]}